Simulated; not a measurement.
{"formula": "Sr10Fe10O29", "space_group": "Pmmm", "property": "electric field gradients and quadrupole couplings", "method": {"name": "r²SCAN+U (U = 2.5 eV on Fe)", "program": "dft", "known_error": "In our tests on 74 crystals, none a known magnet or with a U, 83 quadrupole couplings lay typically 10% from the measured ones, but small ones can be far off, and in four salts with nearly degenerate d orbitals Fe's Mössbauer splittings were mostly 1.6 to 3 times too large."}, "notes": ["The gradients are for atoms at rest. Vzz is the tensor's principal value of largest size. A coupling is the size of eQVzz/h, for the isotope's tabulated quadrupole moment Q (Stone, IAEA, INDC(NDS)-0833, 2021). A site's number counts its element's sites in the structure's order.", "The gradients are those of the magnetic state, whose order, uneven filling of the orbitals or slight distortion can give a site a gradient or an asymmetry that the structure's symmetry forbids. Where it makes a site's atoms differ, the largest is given. An NQR line leaves out the hyperfine field of that order, which would split it.", "The remaining notes are on the crystal's structure and ground state.", "r²SCAN+U can choose the wrong magnetic order, or give one to a crystal that really has none."], "caution": "Some of these results are doubtful; see the notes after them.", "values": {"sites": {"Sr1": {"Vzz_1e21_V_per_m2": -3.28, "asymmetry": 0.33, "isotope": "87Sr", "quadrupole_coupling_size_MHz": 24.2, "highest_NQR_line_MHz": 3.99}, "Sr2": {"Vzz_1e21_V_per_m2": 1.45, "asymmetry": 0.77, "isotope": "87Sr", "quadrupole_coupling_size_MHz": 10.7, "highest_NQR_line_MHz": 1.69}, "Sr3": {"Vzz_1e21_V_per_m2": 0.09, "asymmetry": 0.77, "isotope": "87Sr", "quadrupole_coupling_size_MHz": 0.672, "highest_NQR_line_MHz": 0.106}, "Fe1": {"Vzz_1e21_V_per_m2": 1.71, "asymmetry": 0.17}, "Fe2": {"Vzz_1e21_V_per_m2": 0.74, "asymmetry": 0.69}, "Fe3": {"Vzz_1e21_V_per_m2": 2.87, "asymmetry": 0.23}, "Fe4": {"Vzz_1e21_V_per_m2": 0.25, "asymmetry": 0.76}, "Fe5": {"Vzz_1e21_V_per_m2": -3.74, "asymmetry": 0.05}, "Fe6": {"Vzz_1e21_V_per_m2": 1.4, "asymmetry": 0.81}, "O1": {"Vzz_1e21_V_per_m2": 13.7, "asymmetry": 0.0, "Vzz_axis": "along c (towards a neighbouring Fe)", "isotope": "17O", "quadrupole_coupling_size_MHz": 8.5, "highest_NQR_line_MHz": 2.55}, "O2": {"Vzz_1e21_V_per_m2": 12.0, "asymmetry": 0.07, "Vzz_axis": "along a (towards a neighbouring Fe)", "isotope": "17O", "quadrupole_coupling_size_MHz": 7.45, "highest_NQR_line_MHz": 2.23}, "O3": {"Vzz_1e21_V_per_m2": 12.8, "asymmetry": 0.04, "Vzz_axis": "along a (towards a neighbouring Fe)", "isotope": "17O", "quadrupole_coupling_size_MHz": 7.9, "highest_NQR_line_MHz": 2.37}, "O4": {"Vzz_1e21_V_per_m2": 12.3, "asymmetry": 0.03, "Vzz_axis": "along b (towards a neighbouring Fe)", "isotope": "17O", "quadrupole_coupling_size_MHz": 7.63, "highest_NQR_line_MHz": 2.29}, "O5": {"Vzz_1e21_V_per_m2": 10.5, "asymmetry": 0.06, "Vzz_axis": "along a (towards a neighbouring Fe)", "isotope": "17O", "quadrupole_coupling_size_MHz": 6.52, "highest_NQR_line_MHz": 1.95}, "O6": {"Vzz_1e21_V_per_m2": 12.9, "asymmetry": 0.02, "Vzz_axis": "along a (towards a neighbouring Fe)", "isotope": "17O", "quadrupole_coupling_size_MHz": 7.98, "highest_NQR_line_MHz": 2.39}, "O7": {"Vzz_1e21_V_per_m2": 11.1, "asymmetry": 0.58, "Vzz_axis": "along a (towards a neighbouring Fe)", "isotope": "17O", "quadrupole_coupling_size_MHz": 6.89, "highest_NQR_line_MHz": 1.95}, "O8": {"Vzz_1e21_V_per_m2": 11.7, "asymmetry": 0.04, "Vzz_axis": "along a (towards a neighbouring Fe)", "isotope": "17O", "quadrupole_coupling_size_MHz": 7.23, "highest_NQR_line_MHz": 2.17}, "O9": {"Vzz_1e21_V_per_m2": 9.05, "asymmetry": 0.14, "Vzz_axis": "along c (towards a neighbouring Fe)", "isotope": "17O", "quadrupole_coupling_size_MHz": 5.6, "highest_NQR_line_MHz": 1.67}, "O10": {"Vzz_1e21_V_per_m2": 14.3, "asymmetry": 0.02, "Vzz_axis": "along c (towards a neighbouring Fe)", "isotope": "17O", "quadrupole_coupling_size_MHz": 8.86, "highest_NQR_line_MHz": 2.66}, "O11": {"Vzz_1e21_V_per_m2": 7.79, "asymmetry": 0.19, "Vzz_axis": "along c (towards a neighbouring Fe)", "isotope": "17O", "quadrupole_coupling_size_MHz": 4.82, "highest_NQR_line_MHz": 1.44}, "O12": {"Vzz_1e21_V_per_m2": 12.7, "asymmetry": 0.04, "Vzz_axis": "along c (towards a neighbouring Fe)", "isotope": "17O", "quadrupole_coupling_size_MHz": 7.85, "highest_NQR_line_MHz": 2.35}, "O13": {"Vzz_1e21_V_per_m2": 12.3, "asymmetry": 0.0, "Vzz_axis": "along b (towards a neighbouring Fe)", "isotope": "17O", "quadrupole_coupling_size_MHz": 7.6, "highest_NQR_line_MHz": 2.28}, "O14": {"Vzz_1e21_V_per_m2": 10.2, "asymmetry": 0.32, "Vzz_axis": "along b (towards a neighbouring Fe)", "isotope": "17O", "quadrupole_coupling_size_MHz": 6.3, "highest_NQR_line_MHz": 1.85}}}, "structure": {"cell": {"a": 3.846, "b": 7.735, "c": 19.331}, "sites": [["Sr", "2m", 0, 0.2348, 0], ["Sr", "4u", 0, 0.246, 0.202], ["Sr", "4u", 0, 0.2502, 0.4006], ["Fe", "1d", 0.5, 0, 0.5], ["Fe", "1h", 0.5, 0.5, 0.5], ["Fe", "2s", 0.5, 0, 0.1005], ["Fe", "2s", 0.5, 0, 0.3003], ["Fe", "2t", 0.5, 0.5, 0.1045], ["Fe", "2t", 0.5, 0.5, 0.3009], ["O", "1b", 0.5, 0, 0], ["O", "1c", 0, 0, 0.5], ["O", "1g", 0, 0.5, 0.5], ["O", "2p", 0.5, 0.2491, 0.5], ["O", "2q", 0, 0, 0.1005], ["O", "2q", 0, 0, 0.2997], ["O", "2r", 0, 0.5, 0.0843], ["O", "2r", 0, 0.5, 0.3008], ["O", "2s", 0.5, 0, 0.1999], ["O", "2s", 0.5, 0, 0.3991], ["O", "2t", 0.5, 0.5, 0.2009], ["O", "2t", 0.5, 0.5, 0.4013], ["O", "4v", 0.5, 0.2473, 0.3002], ["O", "4v", 0.5, 0.2589, 0.094]], "relaxed_in": "r²SCAN+U (U = 2.5 eV on Fe)", "starting_structure": "a calculated one from the Materials Project"}, "ground_state": {"method": "r²SCAN+U", "program": "dft", "energy_above_hull_meV_per_atom": 7, "magnetic_order": "ferrimagnetic", "kind_of_order_is_decided_in_this_method": false}, "notes_on_the_results": {"notes": ["By Löwdin's projections, O1's p orbital along the axis of Vzz holds 1.47 electrons, and the two across it 1.76 each on average; O10's p orbital along the axis of Vzz holds 1.45 electrons, and the two across it 1.76 each on average; O6's p orbital along the axis of Vzz holds 1.48 electrons, and the two across it 1.76 each on average. These counts move charge from anions to cations, so they compare only between sites with like neighbours, and to about 0.03 electron. In our tests such counts followed large changes of a gradient, but not always those of about 10%.", "At Sr1, Sr2, Sr3, Fe1, Fe2, Fe3, Fe4, Fe5 and Fe6, a coarser mesh of k-points may change the gradient by up to a quarter, or by 0.04 × 10²¹ V/m² where it is small.", "Where the asymmetry is near 1, Vzz's sign and axis say little.", "The remaining notes are on the crystal's structure and ground state.", "The magnetic order is undecided, since the lowest states are too close to rank with confidence.", "The electrons with a U may settle in several states, and this is the lowest that a search found in this cell.", "The crystal comes out as a metal with its U, which suits insulators: a U favours moments, and an order of charges or orbitals that would open a gap can be missed."]}, "run_times": {"this_property": ["r²SCAN+U single point with electric field gradients, 2 runs (49 atoms, spin-polarised): 2.3 min (108 k-points) and 3.2 min (180 k-points) on 16 vCPUs (AMD EPYC).", "r²SCAN+U single point (49 atoms, 160 k-points, spin-polarised): 3.8 min on 16 vCPUs (AMD EPYC).", "Together these used 2.5 vCPU-hours."]}}